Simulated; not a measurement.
{"formula": "GaAl3O6", "space_group": "P-1", "property": "point defect", "of": {"defect": "N on O's site", "site": ["O", "2i", 0.2577, 0.5078, 0.003]}, "method": {"name": "r²SCAN supercell at one k-point, searched from several starting structures in PBEsol, relaxed in VASP, given its energies by single points in our DFT code, corrected for its size, and set against HSE06's band edges, with VASP's changes of energy in a larger supercell of 240 atoms", "program": "VASP 6.6.1 for the supercells' structures, with our DFT code for their energies, our DFT code for the band edges and the permittivity, and pydefect 0.10.1 for the correction", "known_error": "Twenty-four acceptors' levels were 0.26 eV from measured ones on average, and mostly too deep; formation energies were 0.5 eV off for Schottky and Frenkel pairs, nearly all in halides, and a like calculation of neutral oxygen vacancies was 0.8 eV off; those tests had no larger supercell, with which 21 acceptors' error fell from 0.22 to 0.16 eV. All those tests but the oxygen vacancies' had VASP's energies for the supercells, and not our DFT code's. The cells weren't relaxed again in our DFT code, which would usually change the energies only slightly. A capture's relaxation and emission peak are more sensitive to that."}, "notes": ["N₂ and O₂ are taken as no richer than at 1000 K and 1 bar, and all else is at 0 K.", "Only the nearest neighbours are listed, so longer bonds may be left out. An element's sites are numbered in the order in which the structure lists them. HSE06 often makes so wide a gap too narrow, by a few tenths of an eV or, in the widest, by over 2 eV, so levels may lie further from one edge or both than is given, and one just inside the true gap may be missed. The edges' error also passes into the formation energies of charged states, and of those with a shallow or localised carrier.", "The remaining notes are on the crystal's structure and ground state.", "The gap in r²SCAN is typically 20 to 30% too narrow, by our tests."], "values": {"host_band_gap_eV": 5.76, "stable_charges": [1, 0, -1], "transition_levels": [{"charges": "+1/0", "above_valence_band_eV": 1.24, "below_conduction_band_eV": 4.52}, {"charges": "0/-1", "above_valence_band_eV": 3.29, "below_conduction_band_eV": 2.47}], "formation_energy_with_fermi_level_at_valence_band_top_eV": {"+1": 1.36, "0": 2.6, "-1": 5.9}, "formation_energy_with_fermi_level_in_mid_gap_eV": 2.6, "growth_for_these_energies": {"favours_the_defect": "most", "chemical_potentials_from_elements_at_0_K_eV": {"N": -1.03, "O": -3.29}, "in_equilibrium_with": ["the phases into which the crystal would decompose, in its place", "N₂ gas at 1000 K and 1 bar", "solid Al₂O₃ from the Materials Project", "solid GaN from the Materials Project"]}, "unpaired_electrons": {"+1": 0, "0": 1, "-1": 0}, "capture_of_a_carrier": {"charge_before": -1, "captures": "hole", "zero_phonon_line_eV": 3.29, "relaxation_energy_eV": 1.15, "mean_phonon_energy_meV": 76, "huang_rhys_factor": 15.1, "classical_barrier_to_nonradiative_capture_eV": 1.0, "emission_peak_if_radiative_eV": 2.14, "emission_width_at_300_K_eV": 0.74}}, "structure": {"cell": {"a": 5.67, "b": 5.864, "c": 6.13, "alpha": 76.17, "beta": 76.28, "gamma": 89.99}, "sites": [["Ga", "2i", 0.2041, 0.2051, 0.181], ["Al", "2i", 0.2035, 0.7043, 0.1822], ["Al", "2i", 0.3173, 0.0799, 0.6822], ["Al", "2i", 0.3179, 0.579, 0.6813], ["O", "2i", 0.1093, 0.3299, 0.6803], ["O", "2i", 0.1165, 0.8329, 0.6678], ["O", "2i", 0.2577, 0.5078, 0.003], ["O", "2i", 0.2586, 0.9907, 0.0034], ["O", "2i", 0.433, 0.6613, 0.3453], ["O", "2i", 0.4389, 0.1643, 0.3518]], "relaxed_in": "r²SCAN", "starting_structure": "an ordered model of a disordered alloy, made by putting other elements into a structure from the Materials Project or the Crystallography Open Database and relaxing it with the learned potential PET-OMat"}, "ground_state": {"method": "r²SCAN", "program": "our DFT code", "energy_above_hull_meV_per_atom": 12, "magnetic_order": "none"}, "notes_on_the_results": {"notes": ["Charges from +1 to −1 were calculated, in a supercell of 120 atoms whose images lie 10.2 Å apart. There, at one mean-value k-point, away from Γ, VASP relaxed 102 defect structures with PBEsol, and then, with r²SCAN, the best at each charge that the defect held. A relaxation stops, often at its first step in the second functional, once it is predicted to gain under 4 meV more in the first or 8 meV in the second, and that gain is counted. One that runs out of steps may have up to 50 meV left. The size correction (after Kumagai and Oba) uses a static permittivity of 8.2 to 9.6 by axis. Each of three sites of O had its own search through the charges. The numbers here are for the site O3, on which the defect costs least in r²SCAN, to within 0.05 eV, at a charge of 0. Of the six sites that O has, only three were calculated.", "Aligned by the mean electrostatic potential, HSE06's valence-band top lies 0.90 eV below r²SCAN's, and its conduction-band bottom 0.22 eV above r²SCAN's, whose gap is 4.64 eV with the supercell's settings. Unless it is said below, a deep level stays put while those edges move, so its depth changes by that edge's shift.", "The formation energies and levels are from single points in our DFT code with r²SCAN, at the same k-point, on the structures that VASP relaxed: the perfect cell's and the defect's at charges of +1, 0 and −1. The elements' energies are our DFT code's too, as the chemical potentials are. The structures, the spins, the orbitals that decide which states count, the changes in the larger supercell and the relaxation that follows a capture are VASP's. So are r²SCAN's own gap and band edges above, and the energy by which the perfect crystal traps a carrier, which therefore compares only roughly with the energies here. Any other structure's energy is VASP's, plus the two codes' difference at the nearest of those charges.", "With r²SCAN, VASP also relaxed the states that are stable or nearly so in a larger supercell, of 240 atoms whose images lie 14.1 Å apart, and corrected them likewise. That changed their energies by −0.02 eV at +1, 0.00 eV at 0 and −0.02 eV at −1. The results include those changes, while the structures, the relaxation that follows a capture and any other state's energy are the first cell's. Counting from the valence-band top, the first cell alone gave (+1/0) at 1.22 eV; (0/−1) at 3.31 eV.", "At a charge of −1, it has 2 Al at 1.75 to 1.81 Å and 1 Ga at 1.79 Å, where O had 2 Al at 1.75 to 1.86 Å and 1 Ga at 1.83 Å. At a charge of 0, with one unpaired electron and 76% of the atoms' spin on one N, it has 2 Al at 1.82 to 1.90 Å and 1 Ga at 1.85 Å, where O had 2 Al at 1.75 to 1.86 Å and 1 Ga at 1.83 Å. At a charge of +1, it has 1 O at 1.55 Å, 2 Al at 1.91 to 2.00 Å and 1 Ga at 1.93 Å, where O had 2 Al at 1.75 to 1.86 Å and 1 Ga at 1.83 Å, and lies 0.6 Å off the site.", "These energies put the crystal 12 meV per atom above its competing phases of other formulas, which is within the functional's error, so it is taken as level with them, which narrows the chemical potentials' range or fixes them.", "At a charge of −1 the defect can capture a hole from the valence-band top, which frees 3.29 eV. The atoms then move, by 1.5 amu^½ Å in mass-weighted distance, and give 1.15 eV to phonons, so the emission peaks at 2.14 eV. Of that relaxation, 0.39 eV is the correction for the cell's size, mostly for the ions' polarisation beyond it. The motion and its forces are only those within the cell. By the forces that set off that motion, the phonons' mean energy is 76 meV, and so the Huang–Rhys factor is 15. That makes the band 0.70 eV wide at half its height in the cold, and 0.74 eV at 300 K. The two states' parabolas cross 1.00 eV up, which is the classical barrier to capture without light. Any error in HSE06's gap passes into these energies. Stiff modes rule the phonons' mean energy, so the Huang–Rhys factor is a lower bound. The hole is taken from its band's edge, though by this method it first traps itself in this crystal, by 0.67 eV, which would lower the zero-phonon line by as much. In our tests in GaN, this method's emission peaks were 0.15 to 0.9 eV too low.", "The levels on the other sites are only for information, and are from r²SCAN's energies in the first supercell, counted from HSE06's valence-band top. On O6 it costs 0.10 eV less in mid-gap, and has (+3/+2) at 0.22 eV; (+2/0) at 0.91 eV; (0/−1) at 2.03 eV. On O2 it costs 0.15 eV more in mid-gap, and has (+3/+2) at 0.15 eV; (+2/0) at 1.17 eV; (0/−1) at 3.09 eV."]}, "run_times": {"this_property": ["Our DFT code, r²SCAN single point, 5 runs: from 9 s (20 atoms, 48 k-points) to 61 s (120 atoms, 1 k-point, spin-polarised) on 4 vCPUs (Intel Xeon), summing to 2.5 min.", "Our DFT code, HSE06 single point with band energies (20 atoms, 36 k-points, bands at 6 k-points): 82 s on 16 vCPUs (AMD EPYC).", "Our DFT code, r²SCAN single point with band energies (20 atoms, 100 k-points, bands at 4 k-points): 10 s on 4 vCPUs (AMD EPYC 9R45).", "Our DFT code, r²SCAN DFPT Γ-point phonons, permittivity and Born charges with their ground state (20 atoms, 48 k-points, further k-points of its own for the field's response): 4 s on one H100 GPU.", "pydefect, finite-size charge corrections, 104 runs: 2 to 4 s each on 4 vCPUs, summing to 4.7 min.", "Its runs, timed or not, include those on the perfect crystal, and any on an element, but not those behind its hull of competing phases."]}}